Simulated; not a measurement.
{"what": "The least recoil energy that knocks Si off a surface, as in sputtering and in the ion step of plasma atomic layer etching", "surface": "bare C54-TiSi₂(001)", "kick": "It's given to the Si atom, 50° from the outward normal, towards one azimuth that was drawn at random from those with no atom straight ahead.", "series": "Other records change the material, its ending, the modifier, its coverage, the kicked atoms or the angle.", "method": "Born–Oppenheimer molecular dynamics in plane-wave PAW DFT, with r²SCAN in VASP, a cutoff of 400 eV and no dipole correction. It has a shifted 2×2 mesh, Gaussian smearing of 0.2 eV, whose free energy it follows, and the PAW files Si and Ti_pv.", "search": "The kicked atoms are given one common velocity, and the rest start still, at 0 K. Velocity Verlet moves them on VASP's forces, with no thermostat and a time step that keeps each move under about 0.1 Å. As bonds stretch, the electrons are solved again from spin-polarised starts, and a lower state is taken. A trial near the threshold then goes back to about where that state became the lower. The energy that it still gains is added to the outward motion of the kicked atoms and their ligands. A trial ends once the leading atom has turned back, or has come clear, with whatever it carries, by 2.5 Å more than the covalent radii's sum and at least 4 Å, or by 0.8 Å less once it's over the whole slab and pulled by under 0.2 eV/Å. One that does neither in 1.6 ps or 700 steps, or that nears the slab's next image, counts as not leaving. One that is clear counts as leaving if it has energy to spare. That is its kinetic energy along the normal, less the binding that remains and the numerical drift of the total energy, of which a hot molecule, or one with atoms that weren't kicked, is charged only its rise's share. The binding comes from the slab and the fragment calculated apart, each neutral and as it stands. Kicks are tried until one that takes it off and one that doesn't lie within 6%. That assumes that a stronger kick never does less, which can fail where the atom runs into others or can take them with it. Where that seemed likely, a weaker kick was tried too.", "limits": "This is one site and one direction, and counts only the first flight. What leaves is taken to be neutral, and the electrons stay in their lowest state that was found. Their total spin is free to change, which a real flight may be too quick for, and would then cost more. There are no vibrations, which would spread the threshold, and no spin–orbit coupling, which would lower it for a heavy open-shell atom. It isn't the ion energy at which sputtering begins, since an ion passes on only part of its energy, and that has to be turned outwards.", "check_against_measurements": "Three thresholds in r²SCAN were checked against electron-beam damage. A threshold's largest part is the energy to free an atom, which was checked by 24 elements' cohesive energies, without zero-point or spin–orbit terms. In r²SCAN those are a mean of 0.36 eV (6%) off, and the differences between elements 0.51 eV (25%), of which 94% have the right sign. The three thresholds meet the marks that were set beforehand, and those differences miss theirs, of 20%. Neither check has a surface of this sort, so it's unchecked.", "slab": "Ti₃₂Si₆₄, over 157 Å². The slab was cut from the bulk crystal, with 4 atomic layers. The lowest 2 are held at the bulk's places. This four-layer slab takes a slight (2×1) distortion, which is calculated and not a measured one. A search found a rearranged form of the unmodified surface that r²SCAN+rVV10 puts 1.05 eV a cell lower, which wasn't used. Its lattice is r²SCAN+rVV10's, from our DFT code. Its free atoms were relaxed in r²SCAN in VASP, to a largest force of 0.03 eV/Å.", "threshold_in_r²SCAN": {"eV": 8.66, "between_eV": [8.426, 8.889], "found": "as the middle of those two kicks, to within 2.7%", "the_Si_leaves_just_above_it_as": "Si", "ratio_to_the_frozen_removal_energy": 1.6, "note": "After a kick of 8.426 eV, Si turns back, with any bonds to the slab stretched far or broken. It then still has 0.7 eV of sideways motion, and wasn't followed further, so it might bounce off, and a kick under this threshold remove it in the end."}, "the_kicked_atoms": {"about": "In r²SCAN, before the kick. Bonds are judged by distance, up to 1.25 times the covalent radii's sum, but none is counted between a compound's cations, and only one for an H on a non-metal. Bader's charges scatter by about 0.1 e between like atoms.", "kicked_mass_Da": 28.1, "depth_of_the_Si_under_the_highest_atom_Å": 0.0, "bonds_to_the_rest_Å": {"Si–Ti": [2.55, 2.7, 2.79, 2.8], "Si–Si": [2.5, 2.6, 2.71]}, "in_the_way": "Going straight, a kicked Si would pass 1.65 Å from Si 92. They're 2.50 Å apart at rest, and their covalent radii sum to 2.22. So it probably has to squeeze past, and the threshold may not be a measure of its bonds alone.", "Bader_charges_e": {"the_kicked_Si": -0.56, "mean_of_the_atoms_that_hold_it": {"Si": -0.6, "Ti": 1.18}}}, "frozen_removal_energy": {"about": "The energy to take the kicked atoms far away with every atom frozen, theirs and the slab's, as single points on the r²SCAN structure. The slab and the free atoms are each neutral, and each the lowest that a few starting spins led to. The other methods start from r²SCAN's electronic states, and only rVV10 has long-range dispersion. Nothing relaxes, so it's more than a desorption energy.", "eV": {"r²SCAN": 5.42, "r²SCAN+rVV10": 5.64, "PBEsol": 6.12, "RPBE": 4.98}, "the_methods": "agree that it costs energy", "spread_eV": 1.13, "spread_%_of_r²SCAN's": 20.9, "moments_in_r²SCAN_μB": {"free Si": 2, "the slab that is left": 0.0}}, "trials_in_r²SCAN": [{"kick_eV": 7.362, "outcome": "the Si turned back", "after_fs": 144, "steps_calculated": 68, "highest_rise_Å": 3.25, "gained_by_changes_of_spin_state_eV": 0.28, "drift_of_the_total_energy_%_of_the_kick": -0.1}, {"kick_eV": 8.426, "outcome": "the Si turned back, while still moving fast sideways", "after_fs": 180, "steps_calculated": 94, "highest_rise_Å": 4.2, "drift_of_the_total_energy_%_of_the_kick": -0.7}, {"kick_eV": 8.889, "outcome": "Si leaves", "after_fs": 182, "steps_calculated": 94, "highest_rise_Å": 5.18, "kinetic_energy_along_the_normal_eV": 0.14, "binding_that_remains_eV": 0.17, "spare_eV": 0.03, "gained_by_changes_of_spin_state_eV": 0.04, "drift_of_the_total_energy_%_of_the_kick": -0.6}, {"kick_eV": 9.504, "outcome": "Si leaves", "after_fs": 128, "steps_calculated": 82, "highest_rise_Å": 5.01, "kinetic_energy_along_the_normal_eV": 0.79, "binding_that_remains_eV": 0.16, "spare_eV": 0.69, "gained_by_changes_of_spin_state_eV": 0.04, "drift_of_the_total_energy_%_of_the_kick": -0.6}, {"kick_eV": 12.27, "outcome": "Si leaves", "after_fs": 84, "steps_calculated": 74, "highest_rise_Å": 4.71, "kinetic_energy_along_the_normal_eV": 3.09, "binding_that_remains_eV": 0.18, "spare_eV": 2.96, "gained_by_changes_of_spin_state_eV": 0.02, "drift_of_the_total_energy_%_of_the_kick": -0.5}], "the_slowest_flight_that_left": {"about": "In r²SCAN, after the kick of 8.889 eV. The rise, the kinetic energy and the pull are along the normal, for the centre of mass of the kicked atoms with any ligands that hung on them, less any that have broken away. Their moment is that within the PAW spheres, which hold only part of it.", "columns": ["fs", "rise_Å", "kinetic_energy_eV", "the_cell's_potential_energy_eV", "pull_back_eV_per_Å", "moment_μB"], "rows": [[10.56, 0.53, 3.64, 1.16, -0.73, 0.0], [19.79, 1.01, 4.53, 1.55, -1.71, 0.0], [29.68, 1.57, 4.45, 2.08, 1.64, 0.0], [38.81, 2.05, 3.42, 3.79, 2.46, 0.0], [49.01, 2.5, 2.5, 4.32, 1.61, 0.46], [62.21, 3.0, 1.77, 4.74, 1.35, 0.52], [79.16, 3.53, 1.11, 5.29, 1.12, 0.55], [98.47, 4.0, 0.66, 5.79, 0.81, 0.55], [128.98, 4.54, 0.33, 6.66, 0.43, 0.57], [166.01, 5.01, 0.17, 6.62, 0.23, 0.6]], "hardest_pull_eV_per_Å": 2.49, "at_a_rise_of_Å": 2.2, "as_Si_comes_clear": {"angle_from_the_normal_deg": 70, "kinetic_energy_of_its_sideways_motion_eV": 1.0, "kinetic_energy_of_the_slab_eV": 1.2, "largest_move_of_an_atom_of_the_slab_Å": 0.4}}, "least_energy_of_a_particle_that_could_give_the_kick": {"about": "By the kinematics of one elastic head-on collision, from the r²SCAN threshold. They hold only for one direct hit from behind the atom, as by an electron that has crossed a thin foil, and aren't thresholds for a plasma's ions.", "an_ion_eV": {"He": 19.8, "Ne": 8.9, "Ar": 8.93, "Kr": 11.5, "Xe": 14.9}, "an_electron_keV": 101.0}, "tests_of_the_method": {"The frozen removal energy in r²SCAN on a Γ-centred 3×3 mesh": {"eV": 5.38, "difference_eV": -0.04, "difference_%": -0.6}}, "structure": {"about": "In Å, with atoms counted from 0.", "cell": [[12.547, 0.0, 0.0], [-1.763, 12.492, 0.0], [0.0, 0.0, 20.5]], "symbols": ["Ti", "Ti", "Ti", "Ti", "Ti", "Ti", "Ti", "Ti", "Si", "Si", "Si", "Si", "Si", "Si", "Si", "Si", "Si", "Si", "Si", "Si", "Si", "Si", "Si", "Si", "Ti", "Ti", "Ti", "Ti", "Ti", "Ti", "Ti", "Ti", "Si", "Si", "Si", "Si", "Si", "Si", "Si", "Si", "Si", "Si", "Si", "Si", "Si", "Si", "Si", "Si", "Ti", "Ti", "Ti", "Ti", "Ti", "Ti", "Ti", "Ti", "Si", "Si", "Si", "Si", "Si", "Si", "Si", "Si", "Si", "Si", "Si", "Si", "Si", "Si", "Si", "Si", "Ti", "Ti", "Ti", "Ti", "Ti", "Ti", "Ti", "Ti", "Si", "Si", "Si", "Si", "Si", "Si", "Si", "Si", "Si", "Si", "Si", "Si", "Si", "Si", "Si", "Si"], "positions": [[3.15, 5.465, 2.0], [6.727, 2.342, 2.0], [-0.428, 8.588, 2.0], [8.542, 11.711, 2.0], [2.242, 0.781, 2.0], [4.057, 10.15, 2.0], [11.212, 3.904, 2.0], [7.634, 7.027, 2.0], [0.43, 5.992, 2.0], [4.008, 2.869, 2.0], [9.4, 9.115, 2.0], [5.822, 12.238, 2.0], [12.07, 1.307, 2.0], [1.338, 10.676, 2.0], [8.493, 4.43, 2.0], [4.915, 7.553, 2.0], [6.776, 9.623, 2.0], [10.354, 6.5, 2.0], [4.962, 0.254, 2.0], [1.384, 3.377, 2.0], [2.292, 8.062, 2.0], [5.869, 4.939, 2.0], [-1.286, 11.184, 2.0], [9.447, 1.816, 2.0], [0.907, 4.684, 4.127], [4.485, 1.562, 4.127], [9.877, 7.808, 4.127], [6.299, 10.93, 4.127], [5.392, 6.246, 4.127], [8.97, 3.123, 4.127], [1.814, 9.369, 4.127], [0.0, 0.0, 4.127], [3.627, 4.158, 4.127], [7.204, 1.035, 4.127], [0.049, 7.281, 4.127], [9.019, 10.404, 4.127], [0.956, 11.965, 4.127], [4.534, 8.842, 4.127], [11.689, 2.596, 4.127], [8.112, 5.719, 4.127], [7.158, 8.334, 4.127], [10.735, 5.211, 4.127], [3.58, 11.457, 4.127], [1.765, 2.088, 4.127], [2.673, 6.773, 4.127], [6.25, 3.65, 4.127], [-0.905, 9.896, 4.127], [9.828, 0.527, 4.127], [2.696, 3.123, 6.246], [6.274, 0.0, 6.246], [-0.882, 6.246, 6.246], [8.088, 9.369, 6.246], [7.181, 4.684, 6.349], [10.758, 1.561, 6.35], [3.603, 7.808, 6.35], [0.026, 10.931, 6.35], [-0.04, 3.704, 6.292], [3.538, 0.581, 6.292], [8.93, 6.826, 6.293], [5.353, 9.949, 6.293], [4.484, 5.176, 6.262], [8.062, 2.053, 6.263], [0.907, 8.299, 6.262], [9.876, 11.422, 6.263], [9.877, 4.194, 6.262], [0.907, 1.07, 6.262], [6.3, 7.316, 6.262], [2.722, 10.439, 6.262], [1.854, 5.666, 6.292], [5.431, 2.543, 6.293], [10.824, 8.788, 6.293], [7.246, 11.911, 6.293], [0.363, 2.39, 8.397], [2.179, 11.76, 8.397], [9.334, 5.514, 8.398], [5.755, 8.636, 8.397], [5.027, 3.855, 8.398], [8.606, 0.733, 8.397], [1.451, 6.979, 8.398], [10.42, 10.101, 8.398], [3.115, 1.945, 8.468], [4.932, 11.313, 8.468], [-0.46, 5.067, 8.468], [8.507, 8.19, 8.468], [7.711, 3.157, 8.393], [11.292, 0.034, 8.393], [4.135, 6.28, 8.392], [0.558, 9.404, 8.393], [10.225, 3.089, 8.393], [-0.506, 12.459, 8.393], [6.648, 6.211, 8.393], [3.071, 9.336, 8.393], [2.274, 4.302, 8.468], [5.854, 1.178, 8.468], [11.245, 7.424, 8.468], [7.667, 10.547, 8.468]], "held_atoms": [0, 1, 2, 3, 4, 5, 6, 7, 8, 9, 10, 11, 12, 13, 14, 15, 16, 17, 18, 19, 20, 21, 22, 23, 24, 25, 26, 27, 28, 29, 30, 31, 32, 33, 34, 35, 36, 37, 38, 39, 40, 41, 42, 43, 44, 45, 46, 47], "kicked_atoms": [80], "direction_of_the_kick": [-0.125, 0.756, 0.643], "moves_of_over_0.2_Å_by_the_end_of_the_trial_at_8.889_eV": {"Si 68": [-0.12, -0.12, 0.33], "Ti 73": [0.09, 0.25, 0.0], "Ti 78": [-0.09, 0.2, 0.31], "Si 80": [-0.79, 5.35, 5.18], "Si 81": [0.15, -0.08, -0.1], "Si 82": [0.26, 0.0, 0.03], "Si 86": [-0.35, -0.07, -0.03], "Si 87": [-0.07, 0.33, 0.22], "Si 89": [0.08, -0.3, 0.08], "Si 90": [-0.23, 0.02, 0.01], "Si 92": [0.15, -0.21, 0.27], "Si 93": [-0.04, 0.33, -0.02], "Si 94": [-0.24, 0.13, -0.03]}}, "run_times": ["r²SCAN relaxation in VASP (96 atoms): 1,494 s on 32 vCPUs (AMD EPYC).", "single point in VASP (r²SCAN), 7 runs (95 to 96 atoms): 449 to 1,789 s each on 32 vCPUs (AMD EPYC, Intel Xeon).", "single points of a free atom or molecule in VASP, in several spin states (r²SCAN) (1 atoms): 33 s on 16 vCPUs (AMD EPYC).", "a leg of a r²SCAN trajectory in VASP, 24 runs (96 atoms): 4,581 to 15,209 s each on 32 vCPUs (AMD EPYC, Intel Xeon).", "single points in VASP (r²SCAN, r²SCAN+rVV10, PBEsol, RPBE), 2 runs (95 to 96 atoms): 491 to 814 s each on 32 vCPUs (AMD EPYC, Intel Xeon).", "single points of a free atom or molecule in VASP, in several spin states (r²SCAN, r²SCAN+rVV10, PBEsol, RPBE) (1 atoms): 51 s on 16 vCPUs (AMD EPYC).", "r²SCAN single point in VASP, with Bader's charges by critic2 (96 atoms): 591 s on 32 vCPUs (AMD EPYC)."]}